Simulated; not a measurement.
{"formula": "C13H13ClN4O7", "space_group": "P-1", "property": "orbital make-up of the electronic states", "method": {"name": "r²SCAN+rVV10, with Löwdin's projections of the states", "program": "our DFT code", "known_error": "In our tests on 61 crystals, our DFT code and VASP agreed within 0.05 eV on a centre and 1 point on a share nine times in ten, but another choice of orbitals often changes a share by 10 to 60% of itself, and typically moves a centre by 0.1 eV, or by 0.3 for an early metal's d and 0.7 for a metal's p."}, "notes": ["Our DFT code projects the states on free atoms' orbitals, made orthogonal by Löwdin's method, and our own script averages over energy, so counts and shares are approximate.", "A shell's centre is the mean energy of the middle 80% of its filled states, over all its element's atoms, and its marks are the means around their 10% and 90% points. Its count includes its share of the bonds, so a formally empty shell has one too.", "Energies are from the valence-band top, and states are counted down to −12 eV. A shell may have gaps between its marks, so its centre is a mean and needn't be a level. Weight in a distant band can pull a mark far out, and the centre too.", "The shares of the highest filled and the lowest empty state are means over any states that are degenerate with them. Those within 0.3 eV can differ, since a flatter band nearby can outweigh that state.", "The rest of the states lies in shells that aren't named, such as most elements' outer s, or in no orbital, as between the atoms.", "The remaining notes are on the crystal's structure and ground state.", "In a crystal of molecules, the gap in r²SCAN+rVV10 was typically 35 to 45% narrower than by G₀W₀ in our tests."], "caution": "Some of these results are doubtful; see the notes after them.", "values": {"filled_shells": {"C 2p": {"electrons_per_atom": 2.7, "centre_eV": -5.14, "lower_mark_eV": -9.7, "upper_mark_eV": -1.4}, "H 1s": {"electrons_per_atom": 0.6, "centre_eV": -6.36, "lower_mark_eV": -10.4, "upper_mark_eV": -3.4}, "O 2p": {"electrons_per_atom": 4.6, "centre_eV": -3.46, "lower_mark_eV": -8.2, "upper_mark_eV": -1.2}, "N 2p": {"electrons_per_atom": 3.1, "centre_eV": -6.26, "lower_mark_eV": -10.1, "upper_mark_eV": -1.0}, "Cl 3p": {"electrons_per_atom": 1.4, "centre_eV": -8.07, "lower_mark_eV": -8.7, "upper_mark_eV": -6.5}}, "shares_within_0.3_eV_of_the_valence_band_top_percent": {"C 2p": 49, "N 2p": 41, "O 2p": 8, "H 1s": 1, "the rest": 1}, "shares_within_0.3_eV_of_the_conduction_band_bottom_percent": {"O 2p": 40, "N 2p": 29, "C 2p": 27, "the rest": 3}, "shares_of_the_highest_filled_state_percent": {"C 2p": 57, "N 2p": 30, "O 2p": 12, "the rest": 1}, "shares_of_the_lowest_empty_state_percent": {"O 2p": 40, "C 2p": 29, "N 2p": 28, "the rest": 3}}, "structure": {"cell": {"a": 8.144, "b": 10.171, "c": 10.822, "alpha": 114.82, "beta": 107.83, "gamma": 97.96}, "sites": [["C", "2i", 0.0092, 0.3435, 0.34], ["C", "2i", 0.0448, 0.593, 0.7513], ["C", "2i", 0.062, 0.546, 0.2802], ["C", "2i", 0.1717, 0.4172, 0.4633], ["C", "2i", 0.2081, 0.3004, 0.0403], ["C", "2i", 0.2236, 0.6205, 0.4041], ["C", "2i", 0.2819, 0.557, 0.4968], ["C", "2i", 0.2766, 0.2266, 0.9215], ["C", "2i", 0.2979, 0.083, 0.882], ["C", "2i", 0.3233, 0.3014, 0.8507], ["C", "2i", 0.3615, 0.0174, 0.7728], ["C", "2i", 0.4035, 0.0959, 0.7037], ["C", "2i", 0.4714, 0.3912, 0.27], ["H", "2i", 0.0192, 0.5951, 0.2091], ["H", "2i", 0.0741, 0.765, 0.6866], ["H", "2i", 0.0646, 0.2398, -0.0016], ["H", "2i", 0.2135, 0.3669, 0.5328], ["H", "2i", 0.2215, 0.4185, 0.0673], ["H", "2i", 0.2662, 0.0223, 0.9377], ["H", "2i", 0.246, 0.2096, 0.1884], ["H", "2i", 0.3064, 0.7293, 0.43], ["H", "2i", 0.3174, 0.4151, 0.8765], ["H", "2i", 0.3797, 0.9063, 0.7424], ["H", "2i", 0.4191, 0.2971, 0.6988], ["H", "2i", 0.4546, 0.054, 0.6184], ["H", "2i", 0.5221, 0.7275, 0.6156], ["O", "2i", 0.0767, 0.0646, 0.4052], ["O", "2i", 0.1267, 0.0329, 0.1905], ["O", "2i", 0.191, 0.8673, 0.2874], ["O", "2i", 0.2503, 0.6266, 0.9713], ["O", "2i", 0.3145, 0.7867, 0.8968], ["O", "2i", 0.3761, 0.1248, 0.4208], ["O", "2i", 0.4544, 0.505, 0.7444], ["N", "2i", 0.2134, 0.6734, 0.8809], ["N", "2i", 0.3033, 0.2942, 0.1737], ["N", "2i", 0.3832, 0.2343, 0.7447], ["N", "2i", 0.4486, 0.6377, 0.6155], ["Cl", "2i", 0.1896, 0.0208, 0.3257]], "relaxed_in": "r²SCAN+rVV10", "starting_structure": "a measured one from the Crystallography Open Database"}, "ground_state": {"method": "r²SCAN+rVV10", "program": "our DFT code", "energy_above_hull_meV_per_atom": 486, "magnetic_order": "none"}, "notes_on_the_results": {"notes": ["What a shell has below the lowest energy that is counted, as in the 2s bands of N, O and F, is left out, so its count can be short. That limit may run through a band here, so the marks and centres of H 1s and N 2p may depend on it.", "The remaining notes are on the crystal's structure and ground state.", "Its volume ends 7% smaller than in the measured structure from which it began. The calculation leaves out thermal and zero-point expansion."]}, "run_times": {"this_property": ["Our DFT code, r²SCAN+rVV10 single point with density of states (76 atoms, 36 k-points, 392-point k-mesh for the density of states): 9.5 min on 16 vCPUs (Intel Xeon)."]}}